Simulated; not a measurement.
{"formula": "Y2ScInS6", "space_group": "R3", "property": "Bader charges", "method": {"name": "r²SCAN, with Bader's analysis of the density", "program": "our DFT code", "known_error": "In our tests on over 100 crystals, our DFT code's and VASP's mean charges of an element differed by 0.01 e in the median, and by about 0.3 e at most, in perchlorates, where our DFT code's match a calculation with all the electrons."}, "notes": ["A Bader charge is not an oxidation state: in a salt it's usually smaller, and in an alloy it also counts how the atoms share the space.", "Our own script averages the atoms' charges, and gives any maximum of the density on a bond between two like atoms of a non-metal or metalloid to those atoms.", "The remaining notes are on the crystal's structure and ground state.", "The gap in r²SCAN is typically 20 to 30% too narrow, by our tests."], "values": {"mean_charges_e": {"Y": 2.07, "Sc": 1.9, "In": 1.47, "S": -1.25}, "mean_basin_volumes_Å3": {"Y": 14.8, "Sc": 10.3, "In": 15.6, "S": 29.9}}, "structure": {"cell": {"a": 6.731, "c": 17.961}, "sites": [["Y", "3a", 0, 0, 0], ["Y", "3a", 0, 0, 0.4954], ["Sc", "3a", 0, 0, 0.6978], ["In", "3a", 0, 0, 0.2024], ["S", "9b", 0.0415, 0.348, 0.7683], ["S", "9b", 0.0427, 0.684, 0.2684]], "relaxed_in": "r²SCAN", "starting_structure": "a calculated one from the Alexandria database"}, "ground_state": {"method": "r²SCAN", "program": "our DFT code", "energy_above_hull_meV_per_atom": 52, "magnetic_order": "none"}, "run_times": {"this_property": ["Our DFT code, r²SCAN single point with Bader charges (10 atoms, 196 k-points): 24 s on 4 vCPUs (AMD EPYC)."]}}